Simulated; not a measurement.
{"molecule": "Fe(PF3)3", "what": "How tris(trifluorophosphine)iron ionises, takes up an electron and breaks into ions, in the gas", "formula": "F9FeP3", "ligands": {"PF3": "trifluorophosphine"}, "about": "Each species is calculated as one molecule in vacuum, in its lowest form found. Molecules are chosen to fill series, and some have never been made.", "series": ["The ions of M(PF3)3, in the gas", "The ions of Fe(PF3)ₙ, in the gas", "Ions by the loss of PF3 from M(PF3)3, in the gas", "Ions by the loss of PF3 from Fe(PF3)ₙ, in the gas"], "method": {"program": "PySCF 2.15.1, with density fitting. Our own code converges most of its orbitals, by direct minimisation, moves the atoms, and does some of its sums in a faster order.", "structures": "Relaxed in ωB97X-D3(BJ) and def2-TZVP (def2-SVP on C and H past 12 atoms), with core potentials beyond Kr, and with diffuse s and p functions for an anion. Differences of its forces gave the harmonic vibrations. Hirshfeld's charges and spins rest on spherical, spin-restricted Hartree–Fock atoms in their ground configurations, with fractional fillings.", "search": "A neutral's shapes, conformers and spins were searched with the learned potential OrbMol-v2, and then with DFT. Each ion was relaxed in its likely spins, first in def2-SVP, from the neutral's structure, from forms that the potential proposed and, with up to 8 atoms, from stretched and bent ones. It's the lowest form that any start reached, even if its bonds changed. Other isomers weren't searched for, and may lie lower.", "energies": "Differences of single points on those structures, with all electrons and scalar relativity (X2C), in x2c-TZVPPall with diffuse s, p and d functions (on H, x2c-TZVPall with a diffuse s). Each electronic state is the lowest found in ωB97X-D3(BJ), and the other methods start from it. Open shells are unrestricted, and so is a singlet where that was found to lower it. The main method is ωB97M-V, whose VV10 term is added after convergence, and B2GP-PLYP is a double hybrid. Each species has the spin that is lowest in ωB97M-V, unless all three other functionals put another lower. PBE0, and r²SCAN more so, tend to spread a hole or an extra electron too widely, which makes such ions too stable. An anion counts only if it holds its electron, in ωB97M-V and at its own structure, since the energy of one that doesn't depends on the basis.", "shared_terms": "Every method's value includes the same spin–orbit shift, from two-component X2C with Boettger's screening, in a split-valence basis, with 30% exact and 70% non-collinear Slater exchange, whose spin part is scaled where a transition metal's spin would otherwise change. In tests that scaling itself lowered a state by up to 0.14 eV (2% of an ionisation energy), and which states had it isn't recorded. The shift can also miss much of a degenerate level's lowering, which matters most in small radicals of heavy metals. Adiabatic values and thresholds are for 0 K, with the same unscaled zero-point energies. Vertical ones have none. An affinity is positive where the anion lies below the neutral.", "neutrals_whose_search_was_refined_in_PBE0-D3(BJ)_in_dft": ["Fe(PF3)3", "Fe(PF3)2", "PF3"]}, "checks_against_measurements": ["On 24 measured vertical ionisation energies of transition metals' compounds (d⁰ and d¹⁰ halides and oxides, metallocenes and two carbonyls), ωB97M-V is off by a mean of 0.22 eV (2.3%), which passes the limit of 5% that was set beforehand, as do its trends. It had no case like this one, so this counts as unchecked.", "On 23 measured adiabatic ionisation energies of transition metals' compounds (small oxides, carbonyls, Cp compounds and three monofluorides), ωB97M-V is off by a mean of 0.22 eV (2.9%), which passes the limit of 5% that was set beforehand, as do its trends. It had no case like this one, so this counts as unchecked.", "On 36 measured adiabatic electron affinities of transition metals' compounds (mostly oxides and carbonyls, with only two halides), ωB97M-V is off by a mean of 0.20 eV (9.8%), which passes the limit of 12% that was set beforehand, as do its trends. It had no case like this one, so this counts as unchecked.", "On 14 measured vertical detachment energies (two thirds of them of metal halides' closed-shell anions), ωB97M-V is off by a mean of 0.13 eV (2.7%), but that is too few to judge. It gave no value for 1 more. Its mean signed error is -2.0%, and its largest is 0.22 eV. Its differences between related molecules are 17% off, and 5 of the 5 that are clearly not zero have the right sign. The other methods' mean errors are PBE0-D3(BJ) 11.1% on 14, r²SCAN-D4 15.0% on 14, B2GP-PLYP-D3(BJ) 5.4% on 14, CCSD(T) 1.2% on 14.", "On 16 measured thresholds of dissociative ionisation (of halomethanes, three hydrides and three carbonyls), ωB97M-V is off by a mean of 0.25 eV (2.1%), which passes the limit of 3% that was set beforehand, as do its trends. It had no case like this one, so this counts as unchecked.", "Vertical affinities and the other thresholds have no check of their own."], "check_of_the_search": "120 of these molecules, of up to 25 atoms, were drawn at random and calculated again from other starts, with twice the search. Of 63 main-group ones, 59 kept their ionisation energies and adiabatic affinity within 0.05 eV (about 0.5% of an ionisation energy), and in 1 a value changed by over 0.2 eV or only one search found the ion. Of 57 with a transition metal, 54 kept their ionisation energies and adiabatic affinity within 0.05 eV (about 0.5% of an ionisation energy), and in none a value changed by over 0.2 eV or only one search found the ion.", "check_in_a_second_code": "Psi4 1.11 repeated ωB97M-V's single points for 56 small molecules drawn at random, from its own first guess and with no search for the electronic state. Of 99 adiabatic ionisation energies and affinities, 88 agree within 0.02 eV (about 0.2% of an ionisation energy, or 1% of an affinity), and 9 differ by over 0.1 eV. In 8 of those Psi4's total energies are the higher, as they would be if it stopped in a higher state. The median difference is 0.3 meV. ", "doubts": ["Some of these results are doubtful; see the notes after them."], "ionisation": {"vertical_ionisation_energy": {"eV": {"ωB97M-V": 8.23, "PBE0-D3(BJ)": 8.29, "r²SCAN-D4": 8.58, "B2GP-PLYP-D3(BJ)": 8.33}, "agreement": "They agree on its sign, and span 0.35 eV (4% of ωB97M-V's).", "of_which_eV": {"spin–orbit": 0.0}}, "adiabatic_ionisation_energy": {"eV": {"ωB97M-V": 6.83, "PBE0-D3(BJ)": 6.96, "r²SCAN-D4": 7.53, "B2GP-PLYP-D3(BJ)": 6.99}, "agreement": "They agree on its sign, and span 0.70 eV (10% of ωB97M-V's).", "of_which_eV": {"zero-point": -0.01, "spin–orbit": 0.0}}, "the_ion's_relaxation_from_the_neutral's_structure_in_ωB97M-V_eV": -1.39, "the_orbital_that_is_emptied_in_ωB97M-V": {"percent_on": {"Fe 3d": 80, "P 3p": 11, "F 2p": 5, "beyond the free atoms' filled and partly filled shells": 4}, "rms_radius_Å": 1.2, "without_that_electron_it_is_a": "quartet"}}, "attachment": {"vertical_electron_affinity": {"eV": {"ωB97M-V": 1.53, "PBE0-D3(BJ)": 1.69, "r²SCAN-D4": 1.78, "B2GP-PLYP-D3(BJ)": 1.9}, "agreement": "They agree on its sign, and span 0.37 eV (24% of ωB97M-V's).", "of_which_eV": {"spin–orbit": 0.0}}, "adiabatic_electron_affinity": {"eV": {"ωB97M-V": 1.82, "PBE0-D3(BJ)": 1.98, "r²SCAN-D4": 2.12, "B2GP-PLYP-D3(BJ)": 2.24}, "agreement": "They agree on its sign, and span 0.42 eV (23% of ωB97M-V's).", "of_which_eV": {"zero-point": 0.03, "spin–orbit": 0.0}}, "anion's_vertical_detachment_energy": {"eV": {"ωB97M-V": 2.1, "PBE0-D3(BJ)": 2.27, "r²SCAN-D4": 2.33, "B2GP-PLYP-D3(BJ)": 2.34}, "agreement": "They agree on its sign, and span 0.24 eV (11% of ωB97M-V's).", "of_which_eV": {"spin–orbit": 0.0}}, "the_ion's_relaxation_from_the_neutral's_structure_in_ωB97M-V_eV": -0.26, "the_extra_electron's_orbital_in_the_relaxed_anion_in_ωB97M-V": {"percent_on": {"Fe 4s": 35, "P 3p": 31, "Fe 3d": 6, "F 2p": 6, "P 3s": 4, "beyond the free atoms' filled and partly filled shells": 15}, "rms_radius_Å": 2.1, "without_that_electron_it_is_a": "triplet"}}, "breaking": {"a_threshold_is": "The least energy that an electron has to bring, for two parts at rest in their lowest forms. An ion can appear later than that, since no barrier or rate of breaking is calculated, and attachment happens only at the molecule's resonances, which aren't calculated either. A negative threshold means that the step gives out energy. To break a bond into neutrals or an ion pair, an electron usually has to excite the molecule first, which can take several eV more than the energy given. Only the breaks that are listed were calculated, and another, such as one within a ligand or the loss of H2 or HX, may need less.", "breaks": [{"parts": [{"species": "Fe(PF3)2", "name": "bis(trifluorophosphine)iron", "spins": {"Fe(PF3)2": "triplet", "Fe(PF3)2⁺": "quartet", "Fe(PF3)2⁻": "quartet"}, "in_ωB97M-V_eV": {"adiabatic ionisation energy": 6.12, "adiabatic electron affinity": 1.41}}, {"species": "PF3", "name": "phosphorus trifluoride", "spins": {"PF3": "singlet", "PF3⁺": "doublet", "PF3⁻": "doublet"}, "in_ωB97M-V_eV": {"adiabatic ionisation energy": 11.4, "adiabatic electron affinity": -0.36}}], "thresholds": [{"bond dissociation energy at 0 K": "Fe(PF3)3 → Fe(PF3)2 + PF3", "eV": {"ωB97M-V": 1.48, "PBE0-D3(BJ)": 1.65, "r²SCAN-D4": 1.84, "B2GP-PLYP-D3(BJ)": 1.74}, "agreement": "They agree on its sign, and span 0.36 eV (24% of ωB97M-V's).", "of_which_eV": {"zero-point": -0.07, "spin–orbit": 0.0}}, {"dissociative ionisation": "e⁻ + Fe(PF3)3 → Fe(PF3)2⁺ + PF3 + 2 e⁻", "eV": {"ωB97M-V": 7.6, "PBE0-D3(BJ)": 7.81, "r²SCAN-D4": 8.55, "B2GP-PLYP-D3(BJ)": 7.85}, "agreement": "They agree on its sign, and span 0.95 eV (13% of ωB97M-V's).", "of_which_eV": {"zero-point": -0.05, "spin–orbit": 0.0}, "dissociation_energy_of_Fe(PF3)3⁺_into_these_in_ωB97M-V_eV": 0.77}, {"dissociative ionisation": "e⁻ + Fe(PF3)3 → Fe(PF3)2 + PF3⁺ + 2 e⁻", "eV": {"ωB97M-V": 12.88, "PBE0-D3(BJ)": 12.83, "r²SCAN-D4": 12.86, "B2GP-PLYP-D3(BJ)": 12.99}, "agreement": "They agree on its sign, and span 0.16 eV (1% of ωB97M-V's).", "of_which_eV": {"zero-point": -0.04, "spin–orbit": 0.0}, "dissociation_energy_of_Fe(PF3)3⁺_into_these_in_ωB97M-V_eV": 6.05}, {"dissociative attachment": "e⁻ + Fe(PF3)3 → Fe(PF3)2⁻ + PF3", "eV": {"ωB97M-V": 0.07, "PBE0-D3(BJ)": 0.01, "r²SCAN-D4": 0.08, "B2GP-PLYP-D3(BJ)": 0.51}, "agreement": "They leave its sign open, as one is within 0.05 eV of zero, and span 0.50 eV (714% of ωB97M-V's).", "of_which_eV": {"zero-point": -0.11, "spin–orbit": 0.0}, "dissociation_energy_of_Fe(PF3)3⁻_into_these_in_ωB97M-V_eV": 1.89}, {"dissociative attachment": "e⁻ + Fe(PF3)3 → Fe(PF3)2 + PF3⁻", "eV": {"ωB97M-V": 1.85, "PBE0-D3(BJ)": 1.85, "r²SCAN-D4": 2.01, "B2GP-PLYP-D3(BJ)": 2.08}, "agreement": "They agree on its sign, and span 0.23 eV (12% of ωB97M-V's).", "of_which_eV": {"zero-point": -0.15, "spin–orbit": 0.0}, "dissociation_energy_of_Fe(PF3)3⁻_into_these_in_ωB97M-V_eV": 3.67}, {"ion pair": "e⁻ + Fe(PF3)3 → Fe(PF3)2⁺ + PF3⁻ + e⁻", "eV": {"ωB97M-V": 7.97, "PBE0-D3(BJ)": 8.02, "r²SCAN-D4": 8.72, "B2GP-PLYP-D3(BJ)": 8.19}, "agreement": "They agree on its sign, and span 0.75 eV (9% of ωB97M-V's).", "of_which_eV": {"zero-point": -0.13, "spin–orbit": 0.0}}]}], "notes": ["In ωB97M-V the lowest dissociative ionisation here is e⁻ + Fe(PF3)3 → Fe(PF3)2⁺ + PF3 + 2 e⁻, at 7.60 eV. It's the lowest in the other methods too.", "In ωB97M-V the lowest dissociative attachment here is e⁻ + Fe(PF3)3 → Fe(PF3)2⁻ + PF3, at 0.07 eV. It's the lowest in the other methods too."]}, "structures": [{"species": "Fe(PF3)3", "spin": "triplet", "⟨S²⟩_in_ωB97M-V": 2.06, "spins_relaxed": ["singlet", "triplet"], "in_ωB97X-D3(BJ)": {"parts": [{"part": "Fe", "count": 1, "Hirshfeld_charge_e": -0.01, "Hirshfeld_spin": 1.96}, {"part": "PF3", "count": 3, "distances_Å": {"Fe–P": 2.115}, "Hirshfeld_charge_e": 0.0, "Hirshfeld_spin": 0.01}], "angles_degrees": {"P–Fe–P": [99]}, "zero_point_energy_eV": 0.875, "atoms_Å": "Fe 0.000 0.000 0.000; F 1.942 2.081 -1.510; P 0.537 1.374 -1.515; F 0.537 0.959 -3.032; F -0.341 2.662 -1.652; F -0.675 0.887 3.024; P -0.121 1.347 1.626; F -1.036 2.604 1.442; F 1.153 2.096 2.162; F -2.846 1.169 -0.688; P -2.062 -0.163 -0.439; F -2.561 -0.941 -1.711; F -3.068 -0.806 0.584"}}, {"species": "Fe(PF3)3⁺", "spin": "quartet", "⟨S²⟩_in_ωB97M-V": 3.77, "spins_relaxed": ["doublet", "quartet"], "starts_relaxed": {"by the learned potential": 32, "by DFT": 6}, "in_ωB97X-D3(BJ)": {"parts": [{"part": "Fe", "count": 1, "Hirshfeld_charge_e": 0.16, "Hirshfeld_spin": 2.85}, {"part": "PF3", "count": 3, "distances_Å": {"Fe–P": 2.327}, "Hirshfeld_charge_e": 0.28, "Hirshfeld_spin": 0.05}], "angles_degrees": {"P–Fe–P": [112, 114]}, "zero_point_energy_eV": 0.869, "atoms_Å": "Fe 0.000 0.000 0.000; F -1.688 -2.767 0.343; P -1.201 -1.586 1.207; F -2.505 -1.157 1.907; F -0.475 -2.321 2.351; F 2.926 0.084 -1.617; P 2.013 -0.849 -0.798; F 1.832 -2.032 -1.770; F 3.013 -1.434 0.217; F -2.564 1.730 -1.298; P -1.227 1.060 -1.669; F -1.662 0.117 -2.808; F -0.532 2.191 -2.452"}}, {"species": "Fe(PF3)3⁻", "spin": "quartet", "⟨S²⟩_in_ωB97M-V": 3.81, "spins_relaxed": ["doublet", "quartet"], "electronic_energies_of_other_low_spins_over_this_one_eV": {"doublet": {"ωB97M-V": 0.01, "PBE0-D3(BJ)": 0.17, "r²SCAN-D4": 0.05, "B2GP-PLYP-D3(BJ)": 0.1}}, "starts_relaxed": {"by the learned potential": 20, "by DFT": 4}, "in_ωB97X-D3(BJ)": {"parts": [{"part": "Fe", "count": 1, "Hirshfeld_charge_e": -0.35, "Hirshfeld_spin": 2.63}, {"part": "PF3", "count": 3, "distances_Å": {"Fe–P": 2.074}, "Hirshfeld_charge_e": -0.22, "Hirshfeld_spin": 0.12}], "angles_degrees": {"P–Fe–P": [98]}, "zero_point_energy_eV": 0.844, "atoms_Å": "Fe 0.000 0.000 0.000; F 1.929 2.096 -1.489; P 0.509 1.366 -1.476; F 0.539 0.961 -3.021; F -0.317 2.707 -1.722; F -0.762 0.890 2.993; P -0.129 1.323 1.592; F -0.947 2.689 1.510; F 1.172 2.002 2.224; F -2.953 1.129 -0.629; P -2.026 -0.150 -0.417; F -2.564 -0.903 -1.719; F -3.038 -0.863 0.592"}}], "notes_on_the_results": {"doubts": ["In the reference determinant of B2GP-PLYP-D3(BJ), Fe(PF3)3 is a mixture of spins (⟨S²⟩ is 2.69, against 2.00 for a pure triplet), which makes B2GP-PLYP-D3(BJ) less sure.", "The doublet of Fe(PF3)3⁻ lies too close to its quartet to be sure of its spin.", "In the reference determinant of B2GP-PLYP-D3(BJ), Fe(PF3)3⁻ is a mixture of spins (⟨S²⟩ is 4.16, against 3.75 for a pure quartet), which makes B2GP-PLYP-D3(BJ) less sure.", "In the reference determinant of B2GP-PLYP-D3(BJ), Fe(PF3)2 is a mixture of spins (⟨S²⟩ is 2.62, against 2.00 for a pure triplet), which makes B2GP-PLYP-D3(BJ) less sure.", "In the reference determinant of B2GP-PLYP-D3(BJ), Fe(PF3)2⁻ is a mixture of spins (⟨S²⟩ is 4.76, against 3.75 for a pure quartet), which makes B2GP-PLYP-D3(BJ) less sure.", "In the reference determinant of B2GP-PLYP-D3(BJ), Fe(PF3)3⁻ at the neutral's structure is a mixture of spins (⟨S²⟩ is 4.25, against 3.75 for a pure quartet), which makes B2GP-PLYP-D3(BJ) less sure.", "In the reference determinant of B2GP-PLYP-D3(BJ), Fe(PF3)3 at the anion's structure is a mixture of spins (⟨S²⟩ is 2.58, against 2.00 for a pure triplet), which makes B2GP-PLYP-D3(BJ) less sure."]}, "run_times": ["ωB97X-D3(BJ) relaxations of a neutral species, with its vibrations, and its single points in four functionals and with spin–orbit coupling, and its ions at that structure, its Hartree–Fock orbitals and its dipole in small fields, in PySCF (13 atoms): 3,774 s on 16 vCPUs (AMD EPYC).", "search over the ions' shapes, conformers and spins, with the learned potential OrbMol-v2, 3 runs (4 to 13 atoms): 19 to 47 s each on 4 vCPUs (AMD EPYC).", "ωB97X-D3(BJ) relaxations of a cation, with its vibrations, and its single points in four functionals and with spin–orbit coupling, in PySCF (13 atoms): 2,919 s on 16 vCPUs (AMD EPYC).", "ωB97X-D3(BJ) relaxations of an anion, with its vibrations, and its single points in four functionals and with spin–orbit coupling, in PySCF (13 atoms): 4,990 s on 16 vCPUs (AMD EPYC).", "ωB97X-D3(BJ) relaxations of a neutral species, with its vibrations, and its single points in four functionals and with spin–orbit coupling, and its ions at that structure, its Hartree–Fock orbitals and its dipole in small fields, in PySCF (9 atoms): 3,038 s on 8 vCPUs (AMD EPYC).", "ωB97X-D3(BJ) relaxations of a cation, with its vibrations, and its single points in four functionals and with spin–orbit coupling, in PySCF (9 atoms): 1,782 s on 8 vCPUs (AMD EPYC).", "ωB97X-D3(BJ) relaxations of an anion, with its vibrations, and its single points in four functionals and with spin–orbit coupling, in PySCF (9 atoms): 3,256 s on 8 vCPUs (AMD EPYC).", "ωB97X-D3(BJ) relaxations of a neutral species, with its vibrations, and its single points in four functionals and with spin–orbit coupling, and its ions at that structure, its Hartree–Fock orbitals and its dipole in small fields, in PySCF (4 atoms): 63 s on 4 vCPUs (AMD EPYC).", "ωB97X-D3(BJ) relaxations of a cation, with its vibrations, and its single points in four functionals and with spin–orbit coupling, in PySCF (4 atoms): 135 s on 4 vCPUs (AMD EPYC).", "ωB97X-D3(BJ) relaxations of an anion, with its vibrations, and its single points in four functionals and with spin–orbit coupling, in PySCF (4 atoms): 226 s on 4 vCPUs (AMD EPYC)."]}